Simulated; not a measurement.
{"formula": "La2BiF11", "space_group": "Ibam", "property": "phonon spectrum", "method": {"name": "harmonic phonons by finite displacements in r²SCAN", "program": "Our DFT code for the forces and phonopy 4.13 for the interpolation, with our own scripts for the force constants and sums", "known_error": "In our tests of r²SCAN, 11 of 136 crystals with a measured structure had an imaginary mode, and in 7 crystals whose lowest mode was at 20i to 73i cm⁻¹, VASP's lay within 9 cm⁻¹ of it."}, "notes": ["The force constants are from frozen waves at 5 distinct wavevectors, on a superlattice that is at least 16 Å across.", "The LO–TO splitting is from Born charges and ε∞ found by perturbation theory in our DFT code with r²SCAN.", "The optical frequencies at Γ are without the shift of the longitudinal modes.", "The zone's boundary is listed only where a wave doubles the cell.", "The dispersion's lines are in the reciprocal axes of the conventional cell, and run from Γ up to the wave that doubles the primitive cell. A point with * is interpolated, which is least sure for the lowest branches, and can make a real mode imaginary. At ζ = 0 the longitudinal modes have their shift for that direction.", "A negative frequency is an imaginary one.", "Wavevectors q are in the reciprocal axes of the conventional cell.", "The vibrations are calculated without spin–orbit coupling, which can shift them with such heavy atoms.", "The remaining notes are on the crystal's structure and ground state.", "The gap of a halide in r²SCAN is typically 25 to 35% too narrow, by our tests."], "caution": "Some of these results are doubtful; see the notes after them.", "values": {"has_imaginary_modes": true, "most_imaginary_frequency_cm-1": -75, "most_imaginary_at": "q = (0, 0, 1)", "highest_frequency_cm-1": 572, "optical_frequencies_at_gamma_cm-1": [-63, -63, -33, -23, 54, 57, 65, 71, 75, 76, 78, 81, 86, 92, 93, 96, 100, 100, 102, 113, 117, 118, 119, 122, 126, 129, 130, 136, 136, 139, 161, 164, 177, 180, 183, 197, 217, 220, 223, 234, 235, 236, 251, 253, 264, 266, 266, 269, 273, 275, 279, 279, 284, 292, 294, 297, 304, 305, 314, 354, 359, 359, 367, 367, 371, 373, 382, 395, 397, 404, 422, 425, 438, 439, 444, 445, 499, 517, 525, 541, 566], "highest_longitudinal_frequency_at_gamma_cm-1": 567, "frequencies_at_zone_boundary_cm-1": {"q = (0, 0, 1)": [-75, -54, -7, 26, 55, 56, 63, 67, 68, 75, 75, 77, 78, 80, 87, 89, 95, 98, 98, 100, 102, 106, 106, 107, 108, 112, 113, 121, 124, 140, 143, 149, 163, 171, 177, 181, 184, 190, 193, 216, 219, 221, 231, 235, 241, 249, 249, 258, 259, 263, 275, 276, 277, 277, 282, 283, 290, 299, 301, 304, 304, 316, 355, 356, 359, 361, 363, 368, 370, 375, 377, 397, 399, 422, 428, 442, 445, 449, 502, 521, 522, 528, 550, 571], "q = (0, 1/2, 1/2)": [-70, -70, 34, 34, 47, 47, 52, 52, 64, 64, 69, 69, 79, 79, 92, 92, 93, 93, 101, 101, 108, 108, 109, 109, 114, 114, 124, 124, 131, 131, 136, 136, 161, 161, 166, 166, 181, 181, 213, 213, 226, 226, 238, 238, 242, 242, 251, 251, 264, 264, 272, 272, 280, 280, 286, 286, 292, 292, 305, 305, 308, 308, 359, 359, 362, 362, 366, 366, 384, 384, 396, 396, 408, 408, 431, 431, 446, 446, 511, 511, 522, 522, 558, 558], "q = (1/2, 1/2, 0)": [-68, -66, 14, 28, 42, 57, 63, 63, 66, 67, 68, 74, 78, 79, 92, 93, 94, 96, 96, 101, 104, 104, 110, 112, 116, 118, 124, 127, 129, 133, 137, 147, 154, 160, 162, 170, 177, 179, 217, 218, 221, 221, 228, 232, 236, 247, 251, 258, 268, 269, 272, 275, 277, 281, 284, 284, 290, 294, 300, 304, 309, 311, 357, 359, 361, 362, 363, 368, 376, 381, 382, 385, 419, 425, 427, 440, 444, 448, 518, 520, 524, 543, 552, 555], "q = (1/2, 0, 1/2)": [-62, -62, 26, 26, 49, 49, 52, 52, 68, 68, 79, 79, 80, 80, 85, 85, 89, 89, 99, 99, 104, 104, 112, 112, 115, 115, 128, 128, 131, 131, 141, 141, 149, 149, 174, 174, 182, 182, 216, 216, 224, 224, 228, 228, 241, 241, 262, 262, 263, 263, 273, 273, 280, 280, 284, 284, 291, 291, 305, 305, 307, 307, 359, 359, 359, 359, 367, 367, 374, 374, 385, 385, 426, 426, 436, 436, 441, 441, 521, 521, 529, 529, 556, 556]}, "dispersion_cm-1": {"(ζ, 0, 0)": {"ζ = 0": [-63, -63, -33, -23, 0, 0, 0, 54, 57, 65, 71, 75, 76, 78, 83, 86, 92, 93, 96, 100, 100, 101, 113, 117, 119, 122, 122, 126, 129, 135, 136, 139, 148, 161, 164, 177, 180, 183, 197, 220, 223, 227, 235, 236, 251, 253, 258, 264, 266, 266, 269, 273, 275, 279, 284, 284, 293, 294, 297, 304, 305, 314, 354, 359, 359, 367, 367, 373, 373, 382, 395, 397, 418, 422, 425, 438, 439, 445, 499, 517, 525, 541, 563, 566], "ζ = 1/2*": [-65, -59, 11, 16, 46, 47, 57, 62, 65, 66, 72, 78, 79, 85, 86, 88, 88, 92, 99, 101, 106, 108, 109, 110, 114, 120, 127, 129, 132, 135, 135, 135, 149, 150, 174, 177, 180, 183, 214, 218, 221, 222, 228, 231, 236, 247, 259, 262, 264, 269, 275, 276, 277, 277, 279, 285, 289, 295, 301, 303, 309, 310, 355, 357, 360, 361, 365, 367, 371, 377, 380, 389, 425, 426, 433, 436, 442, 448, 518, 523, 523, 528, 554, 570], "ζ = 1": [-75, -54, -7, 26, 55, 56, 63, 67, 68, 75, 75, 77, 78, 80, 87, 89, 95, 98, 98, 100, 102, 106, 106, 107, 108, 112, 113, 121, 124, 140, 143, 149, 163, 171, 177, 181, 184, 190, 193, 216, 219, 221, 231, 235, 241, 249, 249, 258, 259, 263, 275, 276, 277, 277, 282, 283, 290, 299, 301, 304, 304, 316, 355, 356, 359, 361, 363, 368, 370, 375, 377, 397, 399, 422, 428, 442, 445, 449, 502, 521, 522, 528, 550, 571]}, "(0, ζ, 0)": {"ζ = 0": [-63, -63, -33, -23, 0, 0, 0, 54, 57, 65, 71, 75, 76, 78, 81, 86, 93, 96, 98, 100, 100, 102, 113, 117, 118, 119, 122, 129, 130, 135, 136, 139, 155, 161, 164, 177, 183, 197, 197, 217, 220, 223, 234, 235, 236, 251, 259, 266, 266, 269, 273, 273, 275, 279, 279, 284, 292, 294, 297, 304, 305, 314, 354, 359, 367, 367, 371, 373, 382, 385, 396, 397, 404, 422, 425, 439, 444, 445, 499, 517, 525, 533, 541, 567], "ζ = 1/2*": [-72, -68, 20, 44, 44, 46, 52, 52, 62, 69, 73, 78, 79, 80, 84, 85, 92, 95, 95, 99, 101, 110, 111, 116, 116, 123, 124, 125, 125, 129, 134, 134, 155, 165, 167, 177, 178, 189, 214, 217, 218, 221, 232, 236, 241, 244, 255, 257, 265, 267, 273, 274, 276, 277, 283, 286, 292, 294, 301, 304, 311, 311, 356, 361, 361, 362, 366, 372, 381, 384, 393, 396, 407, 408, 424, 439, 445, 447, 497, 519, 524, 532, 558, 559], "ζ = 1": [-75, -54, -7, 26, 55, 56, 63, 67, 68, 75, 75, 77, 78, 80, 87, 89, 95, 98, 98, 100, 102, 106, 106, 107, 108, 112, 113, 121, 124, 140, 143, 149, 163, 171, 177, 181, 184, 190, 193, 216, 219, 221, 231, 235, 241, 249, 249, 258, 259, 263, 275, 276, 277, 277, 282, 283, 290, 299, 301, 304, 304, 316, 355, 356, 359, 361, 363, 368, 370, 375, 377, 397, 399, 422, 428, 442, 445, 449, 502, 521, 522, 528, 550, 571]}, "(0, 0, ζ)": {"ζ = 0": [-63, -63, -33, -23, 0, 0, 0, 54, 57, 65, 71, 76, 77, 78, 81, 86, 92, 93, 96, 100, 101, 111, 113, 118, 118, 119, 122, 126, 129, 130, 135, 139, 161, 164, 177, 180, 181, 183, 197, 217, 223, 234, 235, 236, 249, 251, 253, 264, 266, 266, 269, 273, 275, 279, 279, 284, 292, 294, 298, 304, 305, 314, 354, 359, 359, 367, 367, 371, 373, 382, 395, 397, 404, 425, 438, 439, 444, 445, 499, 501, 517, 525, 541, 566], "ζ = 1/2*": [-69, -58, 15, 33, 39, 43, 54, 55, 57, 60, 70, 72, 72, 83, 84, 86, 88, 93, 96, 101, 107, 109, 111, 112, 119, 119, 121, 121, 121, 134, 140, 154, 157, 165, 175, 179, 182, 183, 194, 218, 226, 227, 235, 242, 243, 246, 255, 256, 256, 267, 269, 275, 278, 281, 282, 285, 289, 297, 297, 306, 307, 311, 355, 356, 359, 366, 366, 369, 372, 378, 386, 397, 403, 427, 428, 439, 446, 447, 501, 514, 520, 523, 546, 568], "ζ = 1": [-75, -54, -7, 26, 55, 56, 63, 67, 68, 75, 75, 77, 78, 80, 87, 89, 95, 98, 98, 100, 102, 106, 106, 107, 108, 112, 113, 121, 124, 140, 143, 149, 163, 171, 177, 181, 184, 190, 193, 216, 219, 221, 231, 235, 241, 249, 249, 258, 259, 263, 275, 276, 277, 277, 282, 283, 290, 299, 301, 304, 304, 316, 355, 356, 359, 361, 363, 368, 370, 375, 377, 397, 399, 422, 428, 442, 445, 449, 502, 521, 522, 528, 550, 571]}}, "density_of_states": {"bin_width_cm-1": 40, "percent_of_modes": [3, 11, 15, 9, 6, 8, 11, 10, 3, 9, 5, 2, 2, 4, 1], "percent_imaginary": 2.6}, "mean_frequency_cm-1": null, "zero_point_energy_meV_per_atom": null, "vibrational_entropy_J_per_K_mol_atoms": null, "isochoric_heat_capacity_J_per_K_mol_atoms": null}, "structure": {"cell": {"a": 8.489, "b": 10.727, "c": 10.908}, "sites": [["La", "8j", 0.1418, 0.3175, 0], ["Bi", "4a", 0, 0, 0.25], ["F", "4d", 0.5, 0, 0], ["F", "8j", 0.1257, 0.7168, 0], ["F", "16k", 0.0857, 0.1558, 0.1514], ["F", "16k", 0.1909, 0.062, 0.3566]], "relaxed_in": "r²SCAN", "starting_structure": "a calculated one from the Alexandria database"}, "ground_state": {"method": "r²SCAN", "program": "our DFT code", "energy_above_hull_meV_per_atom": 93, "magnetic_order": "none"}, "notes_on_the_results": {"notes": ["There are imaginary modes at 5 of the 5 wavevectors that were calculated. The lowest calculated mode is 75i cm⁻¹ at the zone-boundary point q = (0, 0, 1). It has 100% of its kinetic energy on F, and moves the atoms mostly along c. F moves furthest. So the crystal would distort at 0 K, unless zero-point motion prevents it. Heat can make such a structure stable, which harmonic phonons can't show.", "The sums over the modes don't count as values, since they need every mode to be real. With every imaginary mode, which is 2.6% of all, taken as a real one of the same size, the sums over the zone give a mean frequency of 235 cm⁻¹, a zero-point energy of 43.6 meV per atom, and at 298 K an entropy of 29.4 and a heat capacity of 21.9 J/(K·mol of atoms). The lowest gap in the spectrum runs from 316 to 354 cm⁻¹."]}, "run_times": {"this_property": ["Our DFT code, r²SCAN single point, 108 runs: from 13 s (28 atoms, 4×4×4 k-mesh) to 2.3 min (56 atoms, 32 k-points) on 16 vCPUs, summing to 76 min.", "Our DFT code, r²SCAN DFPT permittivity and Born charges with their ground state (28 atoms, 32 k-points, further k-points of its own for the field's response): 34 s on 16 vCPUs (AMD EPYC).", "phonopy, phonon spectrum and thermal properties from given force constants (28 atoms): 19 s on 4 vCPUs (Intel Xeon).", "phonopy, phonon density of states from given force constants (28 atoms): 7 s on 4 vCPUs (Intel Xeon).", "phonopy, phonon dispersion from given force constants (28 atoms): 2 s on 4 vCPUs (Intel Xeon).", "Together these used 20 vCPU-hours."]}}